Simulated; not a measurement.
{"formula": "Na2AgMnBr6", "space_group": "P1", "property": "Bader charges", "method": {"name": "r²SCAN+U+rVV10 (U = 1.7 eV on Mn), with Bader's analysis of the density", "program": "our DFT code", "known_error": "In our tests on over 100 crystals, our DFT code's and VASP's mean charges of an element differed by 0.01 e in the median, and by about 0.3 e at most, in perchlorates, where our DFT code's match a calculation with all the electrons."}, "notes": ["A Bader charge is not an oxidation state: in a salt it's usually smaller, and in an alloy it also counts how the atoms share the space.", "Our own script averages the atoms' charges, and gives any maximum of the density on a bond between two like atoms of a non-metal or metalloid to those atoms.", "Electrons between the atoms, as in an electride, count as an atom's unless the density has a maximum there.", "The remaining notes are on the crystal's structure and ground state.", "r²SCAN+U+rVV10 can choose the wrong magnetic order, or give one to a crystal that really has none."], "caution": "The crystal's structure or ground state is in some doubt; see the notes after the results.", "structure": {"cell": {"a": 7.046, "b": 7.146, "c": 7.374, "alpha": 61.98, "beta": 61.58, "gamma": 59.54}, "sites": [["Na", "1a", 0, 0, 0], ["Na", "1a", 0.4948, 0.4914, 0.5132], ["Ag", "1a", 0.1998, 0.1949, 0.4103], ["Mn", "1a", 0.6974, 0.6923, 0.9152], ["Br", "1a", 0.0523, 0.8129, 0.6846], ["Br", "1a", 0.3383, 0.5741, 0.1611], ["Br", "1a", 0.4457, 0.0558, 0.6757], ["Br", "1a", 0.5721, 0.9248, 0.1738], ["Br", "1a", 0.8237, 0.4405, 0.6768], ["Br", "1a", 0.9341, 0.3262, 0.1711]], "relaxed_in": "r²SCAN+U+rVV10 (U = 1.7 eV on Mn)", "starting_structure": "a calculated one from the Alexandria database"}, "values": {"mean_charges_e": {"Na": 0.88, "Ag": 0.64, "Mn": 1.39, "Br": -0.63}, "mean_basin_volumes_Å3": {"Na": 9.8, "Ag": 18.3, "Mn": 11.6, "Br": 36.3}}, "ground_state": {"method": "r²SCAN+U+rVV10", "program": "our DFT code", "energy_above_hull_meV_per_atom": 39, "magnetic_order": "ferromagnetic"}, "notes_on_the_results": {"notes": ["The remaining notes are on the crystal's structure and ground state.", "The crystal comes out as a metal with its U, which suits insulators: a U favours moments, and an order of charges or orbitals that would open a gap can be missed."]}, "run_times": {"this_property": ["Our DFT code, r²SCAN+U+rVV10 single point with Bader charges (10 atoms, 392 k-points, spin-polarised): 2.4 min on 16 vCPUs (Intel Xeon)."]}}